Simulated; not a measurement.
{"formula": "CaMnO3", "space_group": "P6_322", "property": "refractive index and optical absorption", "method": {"name": "r²SCAN+U by independent particles, moved to HSE06's gap, without excitons, local fields, phonons or spin–orbit coupling", "program": "dft", "known_error": "We have no test on magnets, and in our tests on 54 other crystals with direct gaps over 1.2 eV, it missed the refractive index measured below the gap by 3% on average."}, "notes": ["In a magnet one shift for all transitions is crude, and those within an ion's own shell, which colour many such crystals, are missing.", "The onsets share the error of HSE06's gap. In our tests on 44 magnetic insulators of 3d metals, HSE06 missed the measured gap, mostly an edge of absorption, by 0.7 eV on average, and was usually too wide.", "The remaining notes are on the crystal's structure and ground state.", "In our tests on oxides, the gap in r²SCAN with a U missed measured ones by 0.5 eV on average, and was about as often too wide as too narrow.", "r²SCAN+U can choose the wrong magnetic order, or give one to a crystal that really has none."], "caution": "The crystal's structure or ground state is in some doubt; see the notes after the results.", "structure": {"cell": {"a": 5.448, "c": 4.911}, "sites": [["Ca", "2c", "1/3", "2/3", 0.25], ["Mn", "2b", 0, 0, 0.25], ["O", "6g", 0.7329, 0, 0]], "relaxed_in": "r²SCAN+U (U = 1.7 eV on Mn)", "starting_structure": "a calculated one from the Alexandria database"}, "values": {"refractive_index_at_long_wavelengths": 2.09, "electronic_permittivity": 4.38, "refractive_index_at_589_nm": 2.17, "refractive_index_at_589_nm_by_polarisation": {"across c": 2.07, "along c": 2.37}, "birefringence_at_long_wavelengths": 0.265, "birefringence_at_589_nm": 0.309, "abbe_number": 18, "onset_of_direct_absorption_at_1_per_μm_eV": 4.15, "onset_above_band_gap_eV": 0.03, "onset_of_direct_absorption_at_10_per_μm_eV": 4.54, "direct_absorption_at_589_nm_per_μm": 0, "efficiency_of_an_ideal_solar_cell_0.5_μm_thick_by_direct_absorption_percent": 0.0}, "ground_state": {"method": "r²SCAN+U", "program": "dft", "energy_above_hull_meV_per_atom": 25, "magnetic_order": "antiferromagnetic"}, "notes_on_the_results": {"notes": ["Every transition is moved up by 1.15 eV, which makes the least direct gap 4.15 eV, as in HSE06. The band gap in HSE06 is 4.12 eV, and without phonons nothing is absorbed between the two.", "The transition across r²SCAN+U's least direct gap, at M, is weak: its Kane energy 2|p|²/m is 0.05 eV, as a mean over polarisations (0.06 across c and 0.03 along c). The first transition at that point whose mean Kane energy is 1 eV or more lies 1.71 eV higher.", "Up to 11 eV, the mean ε₂, smoothed by 0.1 eV, has peaks of 6.9 at 4.8 eV, 7.2 at 5.3 eV, 7.6 at 6.6 eV and 2.6 at 9.5 eV.", "The remaining notes are on the crystal's structure and ground state.", "Another structure of this formula, one from the Materials Project in space group Pnma, lies 12 meV per atom below the crystal."]}, "run_times": {"this_property": ["HSE06 single point with band energies (10 atoms, 80 k-points, bands at 6 k-points, spin-polarised): 50 s on 16 vCPUs (AMD EPYC).", "r²SCAN+U single point with independent-particle optics (10 atoms, 392 k-points, 92 bands, k·p interpolation between the k-points, spin-polarised): 95 s on 4 vCPUs (AMD EPYC).", "r²SCAN+U single point with independent-particle optics (10 atoms, 392 k-points, 1 k-point for the optics, 36 empty bands, spin-polarised): 69 s on 4 vCPUs (AMD EPYC).", "Together these used 24 vCPU-minutes."]}}